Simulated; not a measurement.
{"formula": "RbNpVCl6", "space_group": "P-31c", "property": "relaxed structure and formation energy", "method": {"name": "r²SCAN+U+rVV10 (U = 1 eV on V)", "program": "dft", "known_error": "On oxides and halides with a U in our tests, it missed measured formation enthalpies by 0.03 eV per atom and volumes by 2% on average."}, "notes": ["A learned potential took the relaxation's first steps, and DFT finished it. No distortion of lower symmetry was looked for, except any that an order of spins or orbitals brings, so the crystal may be unstable against one.", "The values with spin–orbit coupling rest on a further run, with no atom moved and the spins started along c. All the others leave it out. With Pa to Cm we haven't tested the coupling's effect on the formation energy against measurement, and it can differ much between functionals and between programs.", "The hull is built from a list of measured and predicted phases of these elements, in the same method. Most of those were relaxed by a learned potential and then loosely by DFT, which in a few left the potential's cell as it was.", "The energies of the metals with a U, and of O₂, F₂ and Cl₂, each have a shift that is fitted to measured formation enthalpies.", "The formation energy is relative to bcc Rb, α-Np, V's fitted energy and Cl₂'s fitted energy.", "Our list of phases has no other structure of this formula, so none was compared.", "A partly filled 5f shell has several states in r²SCAN, and a calculation can end in one that is up to 0.1 eV per atom above the lowest, with another gap and another ranking of the magnetic orders.", "The moments on neptunium are the spins alone, without the orbital moment, which opposes the spin and is usually as large or larger. The real moments on neptunium, and their order, may be quite different, or they may vanish.", "Neptunium has no stable isotope, so this crystal is radioactive.", "Its gap is called direct or indirect in the zone of the magnetic cell, which is twice as large as the crystal's primitive cell and folds its bands. r²SCAN puts the filled 5f levels of neptunium too high and the empty ones too low, so the real gap may be much wider than r²SCAN's, as it was by 1.5 to 2 eV in our tests of three dioxides.", "With spin–orbit coupling a gap in r²SCAN+U+rVV10 is usually too narrow, so it needn't be nearer the real one than the gap without.", "r²SCAN+U+rVV10 can choose the wrong magnetic order, or give one to a crystal that really has none."], "caution": "Some of these results are doubtful; see the notes after them.", "values": {"formation_energy_eV_per_atom": -2.078, "energy_above_hull_meV_per_atom": 82, "band_gap_eV": 1.9, "gap_is_direct": false, "least_direct_gap_eV": 1.92, "density_g_per_cm3": 3.44, "volume_Å3_per_atom": 31.43, "magnetic_order": "antiferromagnetic", "kind_of_order_is_decided_in_this_method": false, "net_moment_μB_per_formula_unit": 0.0, "formation_energy_with_spin_orbit_eV_per_atom": -2.051, "band_gap_with_spin_orbit_eV": 1.74, "dimensions_of_bonding": 3, "is_polar": false, "nearest_neighbours_Å": {"V–Cl": 2.51, "Np–Cl": 2.74, "Rb–Cl": 3.23}, "neighbours": {"Rb": "6 Cl at 3.23 Å [RbCl₆ octahedron, angles 83 to 97°]", "Np": "6 Cl at 2.74 Å [NpCl₆ octahedron, angles 79 to 95°]", "V": "6 Cl at 2.51 Å [VCl₆ octahedron, angles 88 to 95°]", "Cl": "1 V at 2.51 Å, 1 Np at 2.74 Å and 1 Rb at 3.23 Å"}, "shortest_distances_of_other_pairs_Å": {"Np–V": 3.92}, "lowest_mixture_of_other_formulas": [{"formula": "RbVCl3", "space_group": "P6_3/mmc", "share_of_atoms": 0.556, "formation_energy_eV_per_atom": -1.929, "structure_is_from": "the Materials Project"}, {"formula": "NpCl3", "space_group": "P6_3/m", "share_of_atoms": 0.444, "formation_energy_eV_per_atom": -2.449, "structure_is_from": "the Materials Project"}], "energy_above_that_mixture_meV_per_atom": 82}, "structure": {"cell": {"a": 6.785, "c": 14.19}, "sites": [["Rb", "2b", 0, 0, 0], ["Np", "2c", "1/3", "2/3", 0.25], ["V", "2d", "2/3", "1/3", 0.25], ["Cl", "12i", 0.0271, 0.3782, 0.6455]], "relaxed_in": "r²SCAN+U+rVV10 (U = 1 eV on V)", "before_relaxation": {"source": "a calculated one from the Alexandria database", "space_group": "P-31c", "cell": {"a": 6.723, "c": 15.033}, "sites": [["Rb", "2b", 0, 0, 0], ["Np", "2c", "1/3", "2/3", 0.25], ["V", "2d", "2/3", "1/3", 0.25], ["Cl", "12i", 0.0286, 0.3782, 0.6502]]}}, "notes_on_the_results": {"notes": ["Through its 6 Cl, Np shares edges with 3 V. Through its 6 Cl, V shares edges with 3 Np. That count leaves out Rb.", "The magnetic order is undecided, since the states that were compared may fill their orbitals differently.", "In its magnetic order, a distortion strains the crystal by up to 1.4% and shifts atoms by up to 0.07 Å, which is averaged out in the structure that is given.", "Occupations of the d shells' natural orbitals, out of 1 for each spin, with U = 1 eV on V: V, majority 0.99 × 2, 0.98, 0.16, 0.15 and minority 0.12 × 2, 0.03 × 3.", "Its band edges weren't searched for again with spin–orbit coupling, so its gap with that may be too wide."]}, "run_times": {"relaxation_and_ground_state": ["The learned potential PET-OMat, first guess at the structure, which DFT may not use (18 atoms): 9 s on 4 vCPUs (AMD EPYC).", "r²SCAN+U+rVV10 single point, 13 runs (spin-polarised): from 30 s (36 atoms, 16 k-points, light settings) to 7.0 min (36 atoms, 48 k-points) on 16 vCPUs (Intel Xeon), summing to 33 min.", "r²SCAN+U+rVV10 single point, 5 runs (18 atoms, 32 k-points, spin-polarised, light settings): 84 s to 2.9 min each on 4 vCPUs (Intel Xeon), summing to 9.7 min.", "r²SCAN+U+rVV10 single point, 2 runs (36 atoms, spin-polarised): 6.0 min (40 k-points) and 11 min (48 k-points) on 32 vCPUs (Intel Xeon).", "r²SCAN+U+rVV10 relaxation, 3 runs (spin-polarised): from 3.3 min (18 atoms, 32 k-points, 8 steps) to 6.1 min (36 atoms, 12 k-points, 8 steps) on 16 vCPUs (Intel Xeon), summing to 15 min.", "r²SCAN+U+rVV10 relaxation (36 atoms, 12 k-points, spin-polarised, 8 steps): 11 min on 32 vCPUs (Intel Xeon).", "r²SCAN+U+rVV10 single point with band energies, 3 runs (36 atoms, spin-polarised): from 2.9 min (12 k-points, bands at 10 k-points) to 7.3 min (48 k-points, bands at 76 k-points) on 16 vCPUs (Intel Xeon), summing to 17 min.", "r²SCAN+U+rVV10+SOC single point with band energies, with its SCF unconverged (36 atoms, 12 k-points, bands at 10 k-points): 52 min on 16 vCPUs (Intel Xeon).", "r²SCAN+U+rVV10+SOC single point with band energies (36 atoms, 12 k-points, bands at 10 k-points): 14 min on 32 vCPUs (Intel Xeon).", "Together these used 54 vCPU-hours."]}}